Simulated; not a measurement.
{"formula": "CsNaSrCl4", "space_group": "P2_1/m", "property": "refractive index and optical absorption", "method": {"name": "r²SCAN+rVV10 by independent particles, moved to HSE06's gap, without excitons, local fields, phonons or spin–orbit coupling", "program": "dft", "known_error": "In our tests on 54 crystals with direct gaps over 1.2 eV, it missed the refractive index measured below the gap by 3% on average, while Abbe numbers were about a quarter too high, and absorption near the edge was often only half the measured."}, "notes": ["The onsets rest on HSE06's gap, which is too narrow in such halides, and leave out excitons, which lower a real edge and so take back part of that error. In our tests on five, that gap lay from 1.5 eV under the measured edge of absorption to 0.3 above it.", "The remaining notes are on the crystal's structure and ground state.", "The gap of a halide in r²SCAN+rVV10 is typically 25 to 35% too narrow, by our tests."], "structure": {"cell": {"a": 7.3, "b": 7.051, "c": 8.835, "beta": 100.38}, "sites": [["Cs", "2e", 0.1645, 0.25, 0.0694], ["Na", "2e", 0.3748, 0.25, 0.6992], ["Sr", "2e", 0.8193, 0.25, 0.5445], ["Cl", "2e", 0.4279, 0.25, 0.4166], ["Cl", "2e", 0.7141, 0.25, 0.8496], ["Cl", "4f", 0.1087, -0.003, 0.7045]], "relaxed_in": "r²SCAN+rVV10", "starting_structure": "a calculated one from the Alexandria database"}, "values": {"refractive_index_at_long_wavelengths": 1.6, "electronic_permittivity": 2.57, "refractive_index_at_589_nm": 1.62, "refractive_index_at_589_nm_by_polarisation": {"along b": 1.61, "at 18° from a": 1.62, "at 28° from c": 1.63}, "birefringence_at_long_wavelengths": 0.02, "birefringence_at_589_nm": 0.021, "abbe_number": 47, "onset_of_direct_absorption_at_1_per_μm_eV": 6.22, "onset_above_band_gap_eV": 0.1, "onset_of_direct_absorption_at_10_per_μm_eV": 7.26, "direct_absorption_at_589_nm_per_μm": 0, "efficiency_of_an_ideal_solar_cell_0.5_μm_thick_by_direct_absorption_percent": 0.0}, "ground_state": {"method": "r²SCAN+rVV10", "program": "dft", "energy_above_hull_meV_per_atom": 92, "magnetic_order": "none"}, "notes_on_the_results": {"notes": ["Every transition is moved up by 0.74 eV, which makes the least direct gap 6.12 eV, as in HSE06. That is also its band gap.", "The transition across r²SCAN+rVV10's least direct gap, at Γ, is allowed: its Kane energy 2|p|²/m is 1.65 eV, as a mean over polarisations.", "Some polarisation reaches 1 per μm at 6.14 eV, and at 6.56 eV all of them do, a spread of 0.42 eV. The first polarisation lies along b and the last along a, 90° apart.", "Up to 13 eV, the mean ε₂, smoothed by 0.1 eV, has a peak of 3.7 at 9.0 eV."]}, "run_times": {"this_property": ["HSE06 single point with band energies (14 atoms, 18 k-points, bands at 6 k-points): 23 s on 16 vCPUs (Intel Xeon).", "r²SCAN+rVV10 single point with independent-particle optics (14 atoms, 40 k-points, 144 bands, k·p interpolation between the k-points): 2.1 min on 4 vCPUs (Intel Xeon).", "r²SCAN+rVV10 single point with independent-particle optics (14 atoms, 40 k-points, 1 k-point for the optics, 53 empty bands): 57 s on 4 vCPUs (Intel Xeon).", "Together these used 18 vCPU-minutes."]}}